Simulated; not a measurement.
{"material": "amorphous SiO₂/largely crystalline HfO₂ with an oxide layer of Ac, at 3.6×10¹⁴ cations/cm²", "family": "thinner and thicker dipole layers between amorphous silica and largely crystalline hafnia", "design": {"dopant": "Ac", "codopant": null, "share": 50, "cations": 4}, "added_cations_1e14_per_cm2": {"Ac": 3.63}, "method": "Learned potentials made this structure. NEP89 quenched the two films, and PET-MAD relaxed them, and then, with every mass set to 25 u, melted the middle of the stack at 5000 K, held it at 3200 K for 4.5 ps, cooled it to 1400 K in 9 ps and then to 100 K, and relaxed it. r²SCAN at 500 eV (PAW, Γ point, dipole correction) then relaxed it for up to 12 steps, towards 0.12 eV/Å. Atoms tagged 0 stayed where the potentials put them, and those tagged 2 moved as one body. The undoped stacks' and crystalline oxides' values were calculated beforehand in the DFT code, with the same PAW files. A threshold shift is the vacuum step of a blank, which is the same stack with a layer of HfO₂, less this stack's. The blank's layer has as many cations as this one. What HSE06 adds to the blank is taken from a blank with eight. No cell was tested for whether bonds still join the silica to the hafnia.", "check_against_measurements": "At this dose the method failed its check. With La, Al and Y, mean shifts from the blank were 0.165 V off, where predicting no shift gives 0.166, though the three came out in the measured order. From the stack with no layer, which wasn't the check's zero, they were 0.05 V off. The measured values were interpolated or scaled from other doses, and the other elements and quantities are unchecked at this one. No measured shift was compared for Ac.", "limits": "There is no silicon channel, gate metal or fixed charge, and the layer was put at the interface by hand. The potentials have no explicit long-range electrostatics. PET-MAD's energies favour large dipoles more than r²SCAN's do, so it probably exaggerates differences between layers. The slab's free faces can set its gap. The melt's height is fixed by an assumed volume for each oxide, which the added thickness mostly repeats.", "note": "This is one small glass. Its step scatters from glass to glass by 0.6 to 1.2 V, depending on the layer, so only the mean of many is a prediction. A state's shares are as the DFT code divides it among the atoms, and another division would give other shares.", "zero_of_the_shifts": "The blank only adds HfO₂ to HfO₂, which should shift nothing, yet its vacuum step lies 0.21 ± 0.05 V from that of the stack with no layer, for an unknown cause. So the zero of these shifts is unsure by about that much, and those from the blank were mostly more negative than the measured ones.", "threshold_shift_of_all_cells_V": {"mean": -0.321, "standard_error": 0.074, "cells": 128, "mean_from_the_stack_with_no_layer": -0.108}, "r2SCAN": {"vacuum_step_hafnia_less_silica_eV": -0.617, "slab_gap_eV": 4.135, "highest_filled_state_shares": {"O": 0.95, "Si": 0.0, "Hf": 0.04, "Ac": 0.0}, "lowest_empty_state_shares": {"O": 0.62, "Si": 0.05, "Hf": 0.04, "Ac": 0.3}, "threshold_shift_V": -1.043, "largest_force_left_eV_per_angstrom": 1.033, "dopants": {"Ac": {"effective_coordination_number": 5.04, "oxygen_bond_angstrom": 2.48, "share_of_its_oxygens_on_Si": 0.47, "share_of_its_oxygens_on_Hf": 0.63}}, "Si_O_Si_bridges": 45, "oxygens_on_one_Si": 6, "O_O_bonds": 0}, "structure_from_the_learned_potentials": {"cell_angstrom": [10.5, 10.5, 28.0], "elements": "O Si O O O O Si O O O Si O O O Si O O Si O Si O Si O O O Si O Si Si O Si Si O O O O Si O O O O O Si O O O O O Si Si Si Si O O O O O O O O Si O O Si Si Si O O Si O Si O O Hf O Hf Hf Hf Hf O Hf O Hf Hf O O Hf O Hf O Hf O Hf O O Hf O O O Hf O Hf O O O O O O O O O O Hf O O O O O O O O O O O Hf Hf Hf O Hf O O Hf O O O O Hf O Hf O Hf O O O Ac O Ac O Ac Ac O O O O", "tags": "0101000010011010010001010111010000100011110111101101010110111110100100111122112212211212121122221111122122211221212221111222122111121211122221211111111111", "positions_angstrom": [[2.121, 7.28, 5.157], [6.445, 9.148, 9.772], [10.264, 1.556, 7.892], [4.073, 10.109, 12.82], [2.691, 8.242, 7.646], [8.355, 8.876, 6.712], [4.831, 10.38, 6.041], [0.05, 10.174, 5.931], [5.859, 1.356, 12.091], [6.27, 8.581, 8.279], [0.687, 0.964, 6.668], [2.473, 9.159, 11.042], [1.574, 2.595, 9.805], [10.127, 7.461, 5.528], [1.152, 8.212, 11.036], [0.096, 8.623, 7.944], [5.405, 4.219, 6.307], [4.674, 5.13, 10.002], [1.073, 3.748, 7.497], [0.381, 2.865, 8.651], [3.674, 9.359, 5.462], [9.038, 3.428, 11.063], [3.021, 3.514, 5.634], [7.746, 8.538, 10.569], [0.8, 4.905, 5.173], [6.396, 5.448, 14.544], [6.582, 4.143, 13.493], [4.443, 1.202, 12.856], [0.868, 6.426, 5.741], [4.006, 3.664, 10.15], [1.425, 3.586, 5.921], [3.498, 0.993, 8.263], [4.831, 1.484, 5.566], [4.603, 10.494, 7.633], [6.642, 0.265, 9.802], [6.742, 6.724, 6.55], [9.913, 8.779, 6.482], [4.023, 2.496, 7.865], [3.534, 0.993, 9.864], [2.868, 5.093, 13.088], [8.308, 0.27, 11.824], [8.424, 4.883, 11.578], [6.857, 8.356, 6.793], [3.505, 6.113, 10.625], [1.418, 7.13, 12.239], [9.774, 3.594, 9.597], [5.911, 5.216, 11.025], [1.055, 6.288, 7.359], [2.904, 6.336, 12.14], [6.97, 5.17, 12.216], [1.317, 7.613, 8.249], [8.834, 9.212, 11.589], [0.813, 2.128, 5.518], [10.347, 9.142, 10.96], [2.126, 0.716, 7.411], [4.915, 5.437, 15.217], [3.243, 2.11, 12.106], [6.137, 9.443, 5.797], [7.68, 2.567, 10.676], [1.228, 7.232, 9.774], [3.936, 8.936, 11.715], [9.815, 2.738, 12.272], [7.651, 5.746, 15.503], [5.452, 5.758, 6.92], [7.107, 1.139, 11.084], [3.242, 7.932, 6.129], [4.287, 6.706, 6.313], [5.115, 8.802, 10.646], [4.372, 2.923, 6.322], [5.309, 5.519, 8.527], [3.03, 2.427, 10.498], [9.061, 8.617, 13.033], [4.233, 4.574, 19.121], [7.792, 5.722, 17.627], [2.602, 3.396, 20.822], [4.352, 4.81, 21.308], [4.443, 5.842, 17.499], [9.673, 3.129, 18.625], [4.351, 10.058, 21.321], [6.106, 5.922, 21.028], [6.114, 8.397, 18.748], [9.6, 3.392, 20.826], [0.851, 4.808, 21.308], [2.639, 8.396, 18.702], [2.568, 4.546, 17.008], [2.601, 0.67, 21.025], [9.564, 8.38, 18.787], [4.35, 8.684, 22.793], [0.848, 0.485, 17.314], [7.848, 3.435, 22.78], [4.367, 0.595, 17.551], [7.902, 4.454, 19.199], [9.602, 2.142, 22.41], [2.601, 8.644, 20.838], [4.348, 3.438, 22.779], [0.853, 10.056, 21.321], [7.936, 1.99, 18.75], [4.424, 1.648, 14.373], [4.319, 2.02, 18.972], [0.769, 5.922, 17.247], [6.028, 9.727, 17.216], [7.854, 4.808, 21.311], [0.851, 6.242, 22.839], [7.845, 9.784, 19.111], [4.352, 0.999, 22.838], [6.099, 3.398, 20.824], [6.099, 8.646, 20.838], [0.904, 4.532, 19.103], [6.086, 4.459, 17.359], [0.852, 0.998, 22.84], [0.854, 3.437, 22.779], [0.82, 0.004, 15.184], [2.602, 7.389, 22.417], [4.348, 7.267, 18.988], [7.857, 6.242, 22.842], [9.601, 0.665, 21.03], [6.104, 0.67, 21.028], [0.629, 6.926, 15.43], [9.401, 6.982, 17.273], [2.685, 1.796, 16.977], [0.903, 9.792, 19.091], [9.603, 5.92, 21.023], [9.6, 8.642, 20.836], [4.352, 6.243, 22.837], [6.149, 3.046, 18.732], [7.85, 10.056, 21.323], [6.102, 2.146, 22.408], [6.137, 7.005, 17.224], [2.563, 3.207, 18.659], [6.037, 1.708, 17.116], [0.872, 1.983, 18.777], [2.602, 2.147, 22.407], [4.307, 9.822, 19.166], [2.6, 5.922, 21.023], [9.605, 9.628, 17.207], [2.691, 9.717, 17.09], [7.769, 0.475, 17.308], [7.852, 0.997, 22.843], [9.603, 7.388, 22.417], [0.852, 8.684, 22.793], [6.104, 7.391, 22.419], [2.815, 7.09, 16.968], [7.847, 8.682, 22.795], [6.755, 6.478, 13.235], [2.229, 8.477, 14.95], [9.682, 1.722, 16.847], [8.679, 8.087, 15.191], [7.993, 0.071, 15.302], [9.548, 1.417, 14.288], [3.275, 3.603, 14.831], [3.826, 7.618, 12.703], [0.898, 7.268, 18.752], [9.662, 4.515, 17.164], [7.806, 7.234, 19.088]]}, "structure_after_r2SCAN": {"cell_angstrom": [10.5, 10.5, 28.0], "elements": "O Si O O O O Si O O O Si O O O Si O O Si O Si O Si O O O Si O Si Si O Si Si O O O O Si O O O O O Si O O O O O Si Si Si Si O O O O O O O O Si O O Si Si Si O O Si O Si O O Hf O Hf Hf Hf Hf O Hf O Hf Hf O O Hf O Hf O Hf O Hf O O Hf O O O Hf O Hf O O O O O O O O O O Hf O O O O O O O O O O O Hf Hf Hf O Hf O O Hf O O O O Hf O Hf O Hf O O O Ac O Ac O Ac Ac O O O O", "tags": "0101000010011010010001010111010000100011110111101101010110111110100100111122112212211212121122221111122122211221212221111222122111121211122221211111111111", "positions_angstrom": [[2.121, 7.28, 5.157], [6.602, 9.239, 9.703], [10.264, 1.556, 7.892], [4.136, 10.144, 12.734], [2.691, 8.242, 7.646], [8.355, 8.876, 6.712], [4.831, 10.38, 6.041], [0.05, 10.174, 5.931], [5.92, 1.384, 12.009], [6.27, 8.581, 8.279], [0.687, 0.964, 6.668], [2.686, 9.066, 10.896], [1.552, 2.611, 9.813], [10.127, 7.461, 5.528], [1.309, 8.206, 11.041], [0.096, 8.623, 7.944], [5.405, 4.219, 6.307], [4.701, 5.134, 10.013], [1.073, 3.748, 7.497], [0.381, 2.865, 8.651], [3.674, 9.359, 5.462], [9.073, 3.567, 10.957], [3.021, 3.514, 5.634], [8.02, 8.658, 10.249], [0.8, 4.905, 5.173], [6.765, 6.163, 14.392], [6.686, 4.631, 13.586], [4.52, 1.243, 12.795], [0.868, 6.426, 5.741], [3.972, 3.699, 10.128], [1.425, 3.586, 5.921], [3.498, 0.993, 8.263], [4.831, 1.484, 5.566], [4.603, 10.494, 7.633], [6.729, 0.358, 9.708], [6.742, 6.724, 6.55], [9.913, 8.779, 6.482], [4.023, 2.496, 7.865], [3.51, 1.021, 9.858], [3.142, 5.109, 13.134], [8.442, 0.311, 11.667], [8.469, 5.01, 11.484], [6.857, 8.356, 6.793], [3.602, 6.175, 10.641], [1.587, 7.138, 12.246], [9.755, 3.682, 9.472], [5.953, 5.149, 11.025], [1.055, 6.288, 7.359], [3.068, 6.369, 12.198], [7.048, 5.395, 12.129], [1.317, 7.613, 8.249], [8.979, 9.269, 11.428], [0.813, 2.128, 5.518], [10.585, 9.243, 11.036], [2.126, 0.716, 7.411], [5.333, 6.314, 15.157], [3.288, 2.126, 12.093], [6.137, 9.443, 5.797], [7.731, 2.666, 10.681], [1.24, 7.228, 9.772], [4.115, 8.927, 11.644], [10.012, 2.967, 12.089], [8.11, 6.498, 15.216], [5.452, 5.758, 6.92], [7.204, 1.195, 11.02], [3.242, 7.932, 6.129], [4.287, 6.706, 6.313], [5.381, 8.852, 10.696], [4.372, 2.923, 6.322], [5.309, 5.519, 8.527], [3.018, 2.459, 10.499], [8.946, 8.496, 12.781], [4.846, 5.123, 18.963], [8.332, 6.322, 17.392], [3.152, 3.958, 20.659], [4.902, 5.372, 21.145], [4.985, 6.432, 17.359], [10.224, 3.713, 18.434], [4.902, 10.619, 21.159], [6.656, 6.484, 20.865], [6.662, 8.969, 18.603], [10.151, 3.954, 20.663], [1.402, 5.369, 21.145], [3.188, 8.948, 18.586], [3.178, 5.092, 16.859], [3.152, 1.232, 20.863], [10.094, 8.932, 18.639], [4.901, 9.245, 22.63], [1.408, 1.032, 17.214], [8.398, 3.996, 22.618], [4.919, 1.156, 17.411], [8.416, 5.051, 18.991], [10.153, 2.703, 22.247], [3.151, 9.206, 20.675], [4.898, 4.0, 22.616], [1.403, 10.618, 21.159], [8.462, 2.58, 18.548], [4.558, 1.589, 14.346], [4.866, 2.584, 18.82], [1.337, 6.511, 17.06], [6.574, 10.31, 17.062], [8.404, 5.37, 21.149], [1.402, 6.804, 22.676], [8.352, 10.354, 18.983], [4.902, 1.561, 22.676], [6.649, 3.96, 20.661], [6.65, 9.207, 20.676], [1.448, 5.106, 18.923], [6.617, 5.016, 17.089], [1.403, 1.56, 22.677], [1.405, 3.998, 22.616], [1.306, 0.409, 15.12], [3.152, 7.951, 22.254], [4.901, 7.834, 18.884], [8.408, 6.804, 22.679], [10.152, 1.227, 20.868], [6.654, 1.232, 20.865], [1.28, 7.558, 15.3], [9.946, 7.579, 17.073], [3.233, 2.369, 16.837], [1.47, 10.355, 18.959], [10.153, 6.482, 20.861], [10.15, 9.203, 20.674], [4.902, 6.805, 22.674], [6.679, 3.653, 18.538], [8.401, 10.617, 21.161], [6.652, 2.708, 22.246], [6.67, 7.58, 17.116], [3.106, 3.769, 18.502], [6.532, 2.312, 16.909], [1.429, 2.553, 18.655], [3.153, 2.708, 22.245], [4.876, 10.382, 19.023], [3.151, 6.484, 20.86], [10.118, 10.276, 17.163], [3.254, 10.302, 17.005], [8.307, 1.043, 17.155], [8.402, 1.558, 22.68], [10.154, 7.95, 22.254], [1.402, 9.245, 22.63], [6.654, 7.953, 22.256], [3.358, 7.658, 16.909], [8.397, 9.244, 22.632], [6.898, 6.836, 12.892], [3.042, 9.061, 14.899], [10.291, 2.354, 16.742], [9.558, 8.752, 14.995], [8.619, 0.694, 15.172], [10.223, 2.076, 14.244], [4.312, 3.954, 14.866], [4.024, 7.663, 12.687], [1.418, 7.845, 18.585], [10.198, 5.118, 16.972], [8.366, 7.789, 18.912]]}, "run_times": ["melt and quench of 2 cells with the learned potential PET-MAD, 64 runs (154 atoms): 1,925 to 4,629 s each on 4 vCPUs (AMD EPYC, Intel Xeon).", "r²SCAN relaxation, 128 runs (154 atoms): 229 to 1,231 s each on 16 vCPUs (AMD EPYC, Intel Xeon).", "HSE06 single point, 4 runs (154 atoms): 626 to 1,275 s each on 16 vCPUs (AMD EPYC)."]}